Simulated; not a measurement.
{"series": "The ions of Hf(OMe)3X, in the gas", "what_changes": "the ligand X", "about": "These values are gathered from the members' own records, and the series may have further members that aren't given here. A pair of members is compared in the methods that have both. The methods disagree on it if two put it in opposite orders, each by more than any stated margin, and it's otherwise too close to tell if one is within that margin. Signs are counted likewise. A percentage is null where the mean size is within the margin. Agreement between methods doesn't show that they're right.", "quantities": [{"quantity": "the vertical ionisation energy, in eV", "methods_and_checks": ["Single points in PySCF, in a triple-zeta basis with diffuse functions (quadruple zeta for CCSD(T)), on ωB97X-D3(BJ) structures, with a shared spin–orbit shift and, unless the value is vertical, zero-point energy. A member may never have been made. The check that follows covers only the members that are marked as within it. On 24 measured vertical ionisation energies of transition metals' compounds (d⁰ and d¹⁰ halides and oxides, metallocenes and two carbonyls), ωB97M-V is off by a mean of 0.22 eV (2.3%), which passes the limit of 5% that was set beforehand, as do its trends."], "members": [{"member": "HfCp(OMe)3 (X = Cp)", "ωB97M-V": 8.84, "PBE0-D3(BJ)": 8.47, "r²SCAN-D4": 8.13, "B2GP-PLYP-D3(BJ)": 8.83}, {"member": "Hf(iPr)(OMe)3 (X = iPr, isopropyl)", "ωB97M-V": 8.15, "PBE0-D3(BJ)": 7.96, "r²SCAN-D4": 7.77, "B2GP-PLYP-D3(BJ)": 8.04}, {"member": "Hf(tBu)(OMe)3 (X = tBu, tert-butyl)", "ωB97M-V": 7.83, "PBE0-D3(BJ)": 7.65, "r²SCAN-D4": 7.49, "B2GP-PLYP-D3(BJ)": 7.73}, {"member": "Hf(CF3)(OMe)3 (X = CF3, trifluoromethyl)", "note": "ωB97M-V probably spreads the hole over the fluorines too widely. For 112 smaller fluorides where r²SCAN is similarly low, its vertical ionisation energy was a median 0.31 eV (2%) below CCSD(T)'s, and mostly 0.1 to 0.5 eV.", "ωB97M-V": 10.22, "PBE0-D3(BJ)": 9.68, "r²SCAN-D4": 9.14, "B2GP-PLYP-D3(BJ)": 10.12}, {"member": "Hf(vinyl)(OMe)3 (X = vinyl, vinyl)", "ωB97M-V": 9.31, "PBE0-D3(BJ)": 8.98, "r²SCAN-D4": 8.6, "B2GP-PLYP-D3(BJ)": 9.2}, {"member": "HfPh(OMe)3 (X = Ph)", "ωB97M-V": 8.55, "PBE0-D3(BJ)": 8.43, "r²SCAN-D4": 8.19, "B2GP-PLYP-D3(BJ)": 8.59}, {"member": "Hf(SiH3)(OMe)3 (X = SiH3, silyl)", "ωB97M-V": 8.74, "PBE0-D3(BJ)": 8.51, "r²SCAN-D4": 8.38, "B2GP-PLYP-D3(BJ)": 8.51}, {"member": "Hf(SiMe3)(OMe)3 (X = SiMe3, trimethylsilyl)", "ωB97M-V": 7.75, "PBE0-D3(BJ)": 7.51, "r²SCAN-D4": 7.37, "B2GP-PLYP-D3(BJ)": 7.58}, {"member": "HfCl(OMe)3 (X = Cl)", "ωB97M-V": 10.17, "PBE0-D3(BJ)": 9.57, "r²SCAN-D4": 9.14, "B2GP-PLYP-D3(BJ)": 9.94}, {"member": "Hf(NHMe)(OMe)3 (X = NHMe, methylamido)", "ωB97M-V": 8.22, "PBE0-D3(BJ)": 7.98, "r²SCAN-D4": 7.74, "B2GP-PLYP-D3(BJ)": 8.17}, {"member": "Hf(NHtBu)(OMe)3 (X = NHtBu, tert-butylamido)", "ωB97M-V": 8.05, "PBE0-D3(BJ)": 7.81, "r²SCAN-D4": 7.61, "B2GP-PLYP-D3(BJ)": 8.01}, {"member": "Hf(NiPr2)(OMe)3 (X = NiPr2, diisopropylamido)", "ωB97M-V": 7.41, "PBE0-D3(BJ)": 7.21, "r²SCAN-D4": 7.07, "B2GP-PLYP-D3(BJ)": 7.38}, {"member": "Hf(OMe)4 (X = OMe, methoxo)", "ωB97M-V": 9.69, "PBE0-D3(BJ)": 9.04, "r²SCAN-D4": 8.54, "B2GP-PLYP-D3(BJ)": 9.45}, {"member": "Hf(OMe)3(OSiMe3) (X = OSiMe3, trimethylsiloxo)", "ωB97M-V": 9.7, "PBE0-D3(BJ)": 8.99, "r²SCAN-D4": 8.46, "B2GP-PLYP-D3(BJ)": 9.61}, {"member": "Hf(OMe)3(SMe) (X = SMe, methanethiolato)", "ωB97M-V": 8.46, "PBE0-D3(BJ)": 8.27, "r²SCAN-D4": 8.08, "B2GP-PLYP-D3(BJ)": 8.37}], "agreement": {"margin": 0.05, "all methods": {"on_each_member's_sign": {"agree": 15, "disagree": 0}, "on_each_pair's_order": {"agree": 95, "disagree": 6, "too_close_to_tell": 4}}, "PBE0-D3(BJ) against ωB97M-V": {"on_each_member's_sign": {"agree": 15, "disagree": 0}, "on_each_pair's_order": {"agree": 99, "disagree": 0, "too_close_to_tell": 6}, "mean_difference": -0.335, "mean_absolute_difference_as_percent_of_the_mean_size": 3.8, "mean_absolute_difference_in_changes_between_members_as_percent_of_their_mean_size": 20.2}, "r²SCAN-D4 against ωB97M-V": {"on_each_member's_sign": {"agree": 15, "disagree": 0}, "on_each_pair's_order": {"agree": 97, "disagree": 4, "too_close_to_tell": 4}, "mean_difference": -0.625, "mean_absolute_difference_as_percent_of_the_mean_size": 7.2, "mean_absolute_difference_in_changes_between_members_as_percent_of_their_mean_size": 34.8}, "B2GP-PLYP-D3(BJ) against ωB97M-V": {"on_each_member's_sign": {"agree": 15, "disagree": 0}, "on_each_pair's_order": {"agree": 101, "disagree": 1, "too_close_to_tell": 3}, "mean_difference": -0.104, "mean_absolute_difference_as_percent_of_the_mean_size": 1.3, "mean_absolute_difference_in_changes_between_members_as_percent_of_their_mean_size": 9.1}}}, {"quantity": "the adiabatic ionisation energy, in eV", "methods_and_checks": ["Single points in PySCF, in a triple-zeta basis with diffuse functions (quadruple zeta for CCSD(T)), on ωB97X-D3(BJ) structures, with a shared spin–orbit shift and, unless the value is vertical, zero-point energy. A member may never have been made. Each ion has the lowest form that any start reached. Other isomers weren't searched for, and may lie lower. The check that follows covers only the members that are marked as within it. On 23 measured adiabatic ionisation energies of transition metals' compounds (small oxides, carbonyls, Cp compounds and three monofluorides), ωB97M-V is off by a mean of 0.22 eV (2.9%), which passes the limit of 5% that was set beforehand, as do its trends."], "members": [{"member": "HfCp(OMe)3 (X = Cp)", "ωB97M-V": 8.07, "PBE0-D3(BJ)": 7.94, "r²SCAN-D4": 7.77, "B2GP-PLYP-D3(BJ)": 8.05}, {"member": "Hf(iPr)(OMe)3 (X = iPr, isopropyl)", "ωB97M-V": 7.3, "PBE0-D3(BJ)": 7.15, "r²SCAN-D4": 7.0, "B2GP-PLYP-D3(BJ)": 7.21}, {"member": "Hf(tBu)(OMe)3 (X = tBu, tert-butyl)", "ωB97M-V": 7.0, "PBE0-D3(BJ)": 6.83, "r²SCAN-D4": 6.7, "B2GP-PLYP-D3(BJ)": 6.92}, {"member": "Hf(CF3)(OMe)3 (X = CF3, trifluoromethyl)", "note": "Hf(CF3)(OMe)3⁺ has 1 stretched or broken C–F bond (2.89 Å) and 1 new Hf–F contact at a bonding distance (1.94 Å). So this value isn't comparable with an intact ion's.", "ωB97M-V": 8.72, "PBE0-D3(BJ)": 8.75, "r²SCAN-D4": 8.53, "B2GP-PLYP-D3(BJ)": 8.78}, {"member": "Hf(vinyl)(OMe)3 (X = vinyl, vinyl)", "ωB97M-V": 8.21, "PBE0-D3(BJ)": 8.08, "r²SCAN-D4": 7.94, "B2GP-PLYP-D3(BJ)": 8.13}, {"member": "HfPh(OMe)3 (X = Ph)", "note": "HfPh(OMe)3⁺ has 3 new Hf–C contacts at a bonding distance (2.83, 2.84 Å). So this value isn't comparable with an intact ion's.", "ωB97M-V": 7.86, "PBE0-D3(BJ)": 7.8, "r²SCAN-D4": 7.63, "B2GP-PLYP-D3(BJ)": 7.81}, {"member": "Hf(SiH3)(OMe)3 (X = SiH3, silyl)", "ωB97M-V": 7.99, "PBE0-D3(BJ)": 7.79, "r²SCAN-D4": 7.7, "B2GP-PLYP-D3(BJ)": 7.76}, {"member": "Hf(SiMe3)(OMe)3 (X = SiMe3, trimethylsilyl)", "ωB97M-V": 7.04, "PBE0-D3(BJ)": 6.82, "r²SCAN-D4": 6.71, "B2GP-PLYP-D3(BJ)": 6.88}, {"member": "HfCl(OMe)3 (X = Cl)", "note": "In r²SCAN-D4 the adiabatic ionisation energy is above the vertical one, by up to 0.14 eV in electronic energy, which a method's own lowest structures and states couldn't give. These are single points on ωB97X-D3(BJ)'s, so at least one of the two values is poor there.", "ωB97M-V": 9.58, "PBE0-D3(BJ)": 9.4, "r²SCAN-D4": 9.24, "B2GP-PLYP-D3(BJ)": 9.65}, {"member": "Hf(NHMe)(OMe)3 (X = NHMe, methylamido)", "ωB97M-V": 7.64, "PBE0-D3(BJ)": 7.5, "r²SCAN-D4": 7.38, "B2GP-PLYP-D3(BJ)": 7.58}, {"member": "Hf(NHtBu)(OMe)3 (X = NHtBu, tert-butylamido)", "ωB97M-V": 7.5, "PBE0-D3(BJ)": 7.33, "r²SCAN-D4": 7.23, "B2GP-PLYP-D3(BJ)": 7.44}, {"member": "Hf(NiPr2)(OMe)3 (X = NiPr2, diisopropylamido)", "ωB97M-V": 6.89, "PBE0-D3(BJ)": 6.72, "r²SCAN-D4": 6.63, "B2GP-PLYP-D3(BJ)": 6.84}, {"member": "Hf(OMe)4 (X = OMe, methoxo)", "note": "In r²SCAN-D4 the adiabatic ionisation energy is above the vertical one, by up to 0.23 eV in electronic energy, which a method's own lowest structures and states couldn't give. These are single points on ωB97X-D3(BJ)'s, so at least one of the two values is poor there.", "ωB97M-V": 9.12, "PBE0-D3(BJ)": 8.94, "r²SCAN-D4": 8.75, "B2GP-PLYP-D3(BJ)": 9.17}, {"member": "Hf(OMe)3(OSiMe3) (X = OSiMe3, trimethylsiloxo)", "ωB97M-V": 8.83, "PBE0-D3(BJ)": 8.67, "r²SCAN-D4": 8.53, "B2GP-PLYP-D3(BJ)": 8.76}, {"member": "Hf(OMe)3(SMe) (X = SMe, methanethiolato)", "ωB97M-V": 8.01, "PBE0-D3(BJ)": 7.89, "r²SCAN-D4": 7.83, "B2GP-PLYP-D3(BJ)": 7.92}], "agreement": {"margin": 0.05, "all methods": {"on_each_member's_sign": {"agree": 15, "disagree": 0}, "on_each_pair's_order": {"agree": 99, "disagree": 2, "too_close_to_tell": 4}}, "PBE0-D3(BJ) against ωB97M-V": {"on_each_member's_sign": {"agree": 15, "disagree": 0}, "on_each_pair's_order": {"agree": 100, "disagree": 1, "too_close_to_tell": 4}, "mean_difference": -0.143, "mean_absolute_difference_as_percent_of_the_mean_size": 1.8, "mean_absolute_difference_in_changes_between_members_as_percent_of_their_mean_size": 6.7}, "r²SCAN-D4 against ωB97M-V": {"on_each_member's_sign": {"agree": 15, "disagree": 0}, "on_each_pair's_order": {"agree": 101, "disagree": 1, "too_close_to_tell": 3}, "mean_difference": -0.279, "mean_absolute_difference_as_percent_of_the_mean_size": 3.5, "mean_absolute_difference_in_changes_between_members_as_percent_of_their_mean_size": 6.3}, "B2GP-PLYP-D3(BJ) against ωB97M-V": {"on_each_member's_sign": {"agree": 15, "disagree": 0}, "on_each_pair's_order": {"agree": 100, "disagree": 0, "too_close_to_tell": 5}, "mean_difference": -0.0573, "mean_absolute_difference_as_percent_of_the_mean_size": 1.0, "mean_absolute_difference_in_changes_between_members_as_percent_of_their_mean_size": 9.2}}}, {"quantity": "the adiabatic electron affinity, in eV", "methods_and_checks": ["Single points in PySCF, in a triple-zeta basis with diffuse functions (quadruple zeta for CCSD(T)), on ωB97X-D3(BJ) structures, with a shared spin–orbit shift and, unless the value is vertical, zero-point energy. A member may never have been made. Each ion has the lowest form that any start reached. Other isomers weren't searched for, and may lie lower. The check that follows covers only the members that are marked as within it. On 36 measured adiabatic electron affinities of transition metals' compounds (mostly oxides and carbonyls, with only two halides), ωB97M-V is off by a mean of 0.20 eV (9.8%), which passes the limit of 12% that was set beforehand, as do its trends."], "members": [{"member": "HfCp(OMe)3 (X = Cp)", "note": "In ωB97M-V the anion lies above the neutral and a free electron, so it's at best metastable.", "ωB97M-V": -0.82, "PBE0-D3(BJ)": -0.8, "r²SCAN-D4": -0.7, "B2GP-PLYP-D3(BJ)": -0.89}, {"member": "Hf(iPr)(OMe)3 (X = iPr, isopropyl)", "note": "No form of Hf(iPr)(OMe)3⁻ was found that holds its electron and lies less than 1 eV above Hf(iPr)(OMe)3, in ωB97X-D3(BJ) and without zero-point energy."}, {"member": "Hf(tBu)(OMe)3 (X = tBu, tert-butyl)", "note": "No form of Hf(tBu)(OMe)3⁻ was found that holds its electron and lies less than 1 eV above Hf(tBu)(OMe)3, in ωB97X-D3(BJ) and without zero-point energy."}, {"member": "Hf(CF3)(OMe)3 (X = CF3, trifluoromethyl)", "note": "In ωB97M-V the anion lies above the neutral and a free electron, so it's at best metastable.", "ωB97M-V": -0.01, "PBE0-D3(BJ)": -0.01, "r²SCAN-D4": 0.09, "B2GP-PLYP-D3(BJ)": -0.08}, {"member": "Hf(vinyl)(OMe)3 (X = vinyl, vinyl)", "note": "In ωB97M-V the anion lies above the neutral and a free electron, so it's at best metastable.", "ωB97M-V": -0.62, "PBE0-D3(BJ)": -0.48, "r²SCAN-D4": -0.4, "B2GP-PLYP-D3(BJ)": -0.6}, {"member": "HfPh(OMe)3 (X = Ph)", "note": "In ωB97M-V the anion lies above the neutral and a free electron, so it's at best metastable.", "ωB97M-V": -0.46, "PBE0-D3(BJ)": -0.36, "r²SCAN-D4": -0.28, "B2GP-PLYP-D3(BJ)": -0.47}, {"member": "Hf(SiH3)(OMe)3 (X = SiH3, silyl)", "note": "In ωB97M-V the anion lies above the neutral and a free electron, so it's at best metastable.", "ωB97M-V": -0.21, "PBE0-D3(BJ)": -0.16, "r²SCAN-D4": -0.11, "B2GP-PLYP-D3(BJ)": -0.31}, {"member": "Hf(SiMe3)(OMe)3 (X = SiMe3, trimethylsilyl)", "note": "In ωB97M-V the anion lies above the neutral and a free electron, so it's at best metastable.", "ωB97M-V": -0.38, "PBE0-D3(BJ)": -0.33, "r²SCAN-D4": -0.29, "B2GP-PLYP-D3(BJ)": -0.46}, {"member": "HfCl(OMe)3 (X = Cl)", "note": "In ωB97M-V the anion lies above the neutral and a free electron, so it's at best metastable.", "ωB97M-V": -0.28, "PBE0-D3(BJ)": -0.26, "r²SCAN-D4": -0.18, "B2GP-PLYP-D3(BJ)": -0.35}, {"member": "Hf(NHMe)(OMe)3 (X = NHMe, methylamido)", "note": "In ωB97M-V the anion lies above the neutral and a free electron, so it's at best metastable.", "ωB97M-V": -0.66, "PBE0-D3(BJ)": -0.51, "r²SCAN-D4": -0.45, "B2GP-PLYP-D3(BJ)": -0.62}, {"member": "Hf(NHtBu)(OMe)3 (X = NHtBu, tert-butylamido)", "note": "In ωB97M-V the anion lies above the neutral and a free electron, so it's at best metastable.", "ωB97M-V": -0.68, "PBE0-D3(BJ)": -0.53, "r²SCAN-D4": -0.46, "B2GP-PLYP-D3(BJ)": -0.64}, {"member": "Hf(NiPr2)(OMe)3 (X = NiPr2, diisopropylamido)", "note": "In ωB97M-V the anion lies above the neutral and a free electron, so it's at best metastable.", "ωB97M-V": -0.74, "PBE0-D3(BJ)": -0.61, "r²SCAN-D4": -0.51, "B2GP-PLYP-D3(BJ)": -0.72}, {"member": "Hf(OMe)4 (X = OMe, methoxo)", "note": "In ωB97M-V the anion lies above the neutral and a free electron, so it's at best metastable.", "ωB97M-V": -0.78, "PBE0-D3(BJ)": -0.71, "r²SCAN-D4": -0.61, "B2GP-PLYP-D3(BJ)": -0.82, "CCSD(T)": -0.72}, {"member": "Hf(OMe)3(OSiMe3) (X = OSiMe3, trimethylsiloxo)", "note": "In ωB97M-V the anion lies above the neutral and a free electron, so it's at best metastable.", "ωB97M-V": -0.64, "PBE0-D3(BJ)": -0.6, "r²SCAN-D4": -0.51, "B2GP-PLYP-D3(BJ)": -0.67}, {"member": "Hf(OMe)3(SMe) (X = SMe, methanethiolato)", "note": "In ωB97M-V the anion lies above the neutral and a free electron, so it's at best metastable.", "ωB97M-V": -0.37, "PBE0-D3(BJ)": -0.32, "r²SCAN-D4": -0.26, "B2GP-PLYP-D3(BJ)": -0.42}], "agreement": {"margin": 0.05, "all methods": {"on_each_member's_sign": {"agree": 12, "disagree": 1}, "on_each_pair's_order": {"agree": 64, "disagree": 0, "too_close_to_tell": 14}}, "PBE0-D3(BJ) against ωB97M-V": {"on_each_member's_sign": {"agree": 12, "disagree": 0, "too_close_to_tell": 1}, "on_each_pair's_order": {"agree": 66, "disagree": 0, "too_close_to_tell": 12}, "mean_difference": 0.0746, "mean_absolute_difference_as_percent_of_the_mean_size": 14.6, "mean_absolute_difference_in_changes_between_members_as_percent_of_their_mean_size": 21.6}, "r²SCAN-D4 against ωB97M-V": {"on_each_member's_sign": {"agree": 12, "disagree": 0, "too_close_to_tell": 1}, "on_each_pair's_order": {"agree": 66, "disagree": 0, "too_close_to_tell": 12}, "mean_difference": 0.152, "mean_absolute_difference_as_percent_of_the_mean_size": 29.8, "mean_absolute_difference_in_changes_between_members_as_percent_of_their_mean_size": 21.7}, "B2GP-PLYP-D3(BJ) against ωB97M-V": {"on_each_member's_sign": {"agree": 12, "disagree": 0, "too_close_to_tell": 1}, "on_each_pair's_order": {"agree": 65, "disagree": 0, "too_close_to_tell": 13}, "mean_difference": -0.0308, "mean_absolute_difference_as_percent_of_the_mean_size": 9.6, "mean_absolute_difference_in_changes_between_members_as_percent_of_their_mean_size": 19.7}}}, {"quantity": "the peak of the total cross section for ionisation by electrons, in Å²", "methods_and_checks": ["The binary-encounter-Bethe (BEB) model, on PySCF's Hartree–Fock orbitals with its threshold moved to DFT's ionisation energy, or on G₀W₀'s levels from ωB97X-D3(BJ). Both have core potentials beyond Ne. On 1 measured peak cross section of a transition metal's compound, BEB on Hartree–Fock's levels is off by 0.30 Å² (2.0%), but that is too few to judge."], "members": [{"member": "HfCp(OMe)3 (X = Cp)", "BEB on Hartree–Fock's levels": 27.0, "BEB on G₀W₀'s levels": 31.3}, {"member": "Hf(iPr)(OMe)3 (X = iPr, isopropyl)", "BEB on Hartree–Fock's levels": 25.1, "BEB on G₀W₀'s levels": 29.0}, {"member": "Hf(tBu)(OMe)3 (X = tBu, tert-butyl)", "BEB on Hartree–Fock's levels": 27.7, "BEB on G₀W₀'s levels": 32.0}, {"member": "Hf(CF3)(OMe)3 (X = CF3, trifluoromethyl)", "BEB on Hartree–Fock's levels": 20.0, "BEB on G₀W₀'s levels": 23.7}, {"member": "Hf(vinyl)(OMe)3 (X = vinyl, vinyl)", "BEB on Hartree–Fock's levels": 21.7, "BEB on G₀W₀'s levels": 24.9}, {"member": "HfPh(OMe)3 (X = Ph)", "BEB on Hartree–Fock's levels": 29.3, "BEB on G₀W₀'s levels": 34.1}, {"member": "Hf(SiH3)(OMe)3 (X = SiH3, silyl)", "BEB on Hartree–Fock's levels": 20.9, "BEB on G₀W₀'s levels": 24.1}, {"member": "Hf(SiMe3)(OMe)3 (X = SiMe3, trimethylsilyl)", "BEB on Hartree–Fock's levels": 29.2, "BEB on G₀W₀'s levels": 33.7}, {"member": "HfCl(OMe)3 (X = Cl)", "BEB on Hartree–Fock's levels": 19.3, "BEB on G₀W₀'s levels": 22.3}, {"member": "Hf(NHMe)(OMe)3 (X = NHMe, methylamido)", "BEB on Hartree–Fock's levels": 21.9, "BEB on G₀W₀'s levels": 25.4}, {"member": "Hf(NHtBu)(OMe)3 (X = NHtBu, tert-butylamido)", "BEB on Hartree–Fock's levels": 29.4, "BEB on G₀W₀'s levels": 34.1}, {"member": "Hf(NiPr2)(OMe)3 (X = NiPr2, diisopropylamido)", "BEB on Hartree–Fock's levels": 34.6, "BEB on G₀W₀'s levels": 40.2}, {"member": "Hf(OMe)4 (X = OMe, methoxo)", "BEB on Hartree–Fock's levels": 21.5, "BEB on G₀W₀'s levels": 24.3}, {"member": "Hf(OMe)3(OSiMe3) (X = OSiMe3, trimethylsiloxo)", "BEB on Hartree–Fock's levels": 29.6, "BEB on G₀W₀'s levels": 33.9}, {"member": "Hf(OMe)3(SMe) (X = SMe, methanethiolato)", "BEB on Hartree–Fock's levels": 23.1, "BEB on G₀W₀'s levels": 26.6}], "agreement": {"BEB on G₀W₀'s levels against BEB on Hartree–Fock's levels": {"on_each_member's_sign": {"agree": 15, "disagree": 0}, "on_each_pair's_order": {"agree": 102, "disagree": 2, "too_close_to_tell": 1}, "mean_difference": 3.95, "mean_absolute_difference_as_percent_of_the_mean_size": 15.6, "mean_absolute_difference_in_changes_between_members_as_percent_of_their_mean_size": 17.3}}}, {"quantity": "the mean static electronic polarisability, in Å³", "methods_and_checks": ["ωB97M-V without its VV10 term, in PySCF, with all electrons in x2c-TZVPPall and diffuse functions. The polarisability is the electronic part alone, from the dipole in small static fields. The check that follows covers only the members that are marked as within it. On 16 measured polarisabilities (of hydrides, halides, three metallocenes and OsO4), ωB97M-V is off by a mean of 0.31 Å³ (3.6%), which passes the limit of 6% that was set beforehand, as do its trends."], "members": [{"member": "HfCp(OMe)3 (X = Cp)", "ωB97M-V": 21.2}, {"member": "Hf(iPr)(OMe)3 (X = iPr, isopropyl)", "ωB97M-V": 19.9}, {"member": "Hf(tBu)(OMe)3 (X = tBu, tert-butyl)", "ωB97M-V": 21.8}, {"member": "Hf(CF3)(OMe)3 (X = CF3, trifluoromethyl)", "ωB97M-V": 16.2}, {"member": "Hf(vinyl)(OMe)3 (X = vinyl, vinyl)", "ωB97M-V": 18.0}, {"member": "HfPh(OMe)3 (X = Ph)", "ωB97M-V": 24.6}, {"member": "Hf(SiH3)(OMe)3 (X = SiH3, silyl)", "ωB97M-V": 19.4}, {"member": "Hf(SiMe3)(OMe)3 (X = SiMe3, trimethylsilyl)", "ωB97M-V": 24.8}, {"member": "HfCl(OMe)3 (X = Cl)", "ωB97M-V": 16.0}, {"member": "Hf(NHMe)(OMe)3 (X = NHMe, methylamido)", "ωB97M-V": 17.3}, {"member": "Hf(NHtBu)(OMe)3 (X = NHtBu, tert-butylamido)", "ωB97M-V": 22.7}, {"member": "Hf(NiPr2)(OMe)3 (X = NiPr2, diisopropylamido)", "ωB97M-V": 26.1}, {"member": "Hf(OMe)4 (X = OMe, methoxo)", "ωB97M-V": 16.7}, {"member": "Hf(OMe)3(OSiMe3) (X = OSiMe3, trimethylsiloxo)", "ωB97M-V": 23.5}, {"member": "Hf(OMe)3(SMe) (X = SMe, methanethiolato)", "ωB97M-V": 19.2}]}]}